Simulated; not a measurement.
{"formula": "Li2CuAt3", "space_group": "Cc", "property": "electric field gradients and quadrupole couplings", "method": {"name": "r²SCAN+rVV10", "program": "dft", "known_error": "In our tests on 74 crystals, 83 quadrupole couplings of various elements lay typically 10% from the measured ones, and within 25% four times in five, though small ones can be far off."}, "notes": ["The gradients are for atoms at rest. Vzz is the tensor's principal value of largest size. A coupling is the size of eQVzz/h, for the isotope's tabulated quadrupole moment Q (Stone, IAEA, INDC(NDS)-0833, 2021). A site's number counts its element's sites in the structure's order.", "Spin–orbit coupling is left out, which can move the gradients at and beside At. In our tests it moved some heavy elements' by next to nothing, and Bi's in Bi₂Se₃ by over half.", "We haven't compared a gradient at At1, At2 and At3 with measurement, so the known error doesn't cover it.", "The remaining notes are on the crystal's structure and ground state.", "Nearly all the compounds of At from which the hull is built are copies of like elements' compounds, so a missing competing phase is likelier than usual.", "Spin–orbit coupling, left out unless a result names it, is strong in At. In our r²SCAN tests it raised four astatides' formation energies by 0.2 eV per At atom, lowered KAtF₄'s by as much, and narrowed the astatides' gaps by up to 0.9 eV.", "The gap in r²SCAN+rVV10 is typically 20 to 30% too narrow, by our tests.", "With spin–orbit coupling a gap in r²SCAN+rVV10 is usually too narrow, so it needn't be nearer the real one than the gap without."], "caution": "Some of these results are doubtful; see the notes after them.", "values": {"sites": {"Li1": {"Vzz_1e21_V_per_m2": 0.013, "asymmetry": 0.19, "isotope": "7Li", "quadrupole_coupling_size_MHz": 0.012, "highest_NQR_line_MHz": 0.006}, "Li2": {"Vzz_1e21_V_per_m2": 0.0}, "Cu": {"Vzz_1e21_V_per_m2": -0.22, "asymmetry": 0.25, "Vzz_axis": "at 33° to its shortest bond (to At)", "isotope": "63Cu", "quadrupole_coupling_size_MHz": 1.18, "highest_NQR_line_MHz": 0.596}, "At1": {"Vzz_1e21_V_per_m2": 27.6, "asymmetry": 0.15}, "At2": {"Vzz_1e21_V_per_m2": 28.0, "asymmetry": 0.09}, "At3": {"Vzz_1e21_V_per_m2": 29.0, "asymmetry": 0.96}}}, "structure": {"cell": {"a": 7.868, "b": 13.694, "c": 7.842, "beta": 109.09}, "sites": [["Li", "4a", 0, 0.0839, 0], ["Li", "4a", 0.0013, 0.2538, 0.5012], ["Cu", "4a", 0.0016, 0.4196, 0.0013], ["At", "4a", 0.365, 0.4155, 0.119], ["At", "4a", 0.3802, 0.2429, 0.6206], ["At", "4a", 0.3828, 0.0765, 0.1369]], "relaxed_in": "r²SCAN+rVV10", "starting_structure": "a guess, made by putting other elements into another crystal's structure, with its cell estimated from like compounds, by learned potentials and a fit to DFT's volumes"}, "ground_state": {"method": "r²SCAN+rVV10", "program": "dft", "energy_above_hull_meV_per_atom": 43, "magnetic_order": "none"}, "notes_on_the_results": {"notes": ["By Löwdin's projections, Cu's d orbitals hold 9.94 electrons, and dxy + dx²−y² − (dxz + dyz)/2 − dz² is 0.00, with z along the axis of Vzz. These counts move charge from anions to cations, so they compare only between sites with like neighbours, and to about 0.03 electron. A positive imbalance makes Vzz more positive, but uneven p orbitals, which aren't counted, often outweigh it.", "At Li2, Vzz is under 0.005 in size, and is counted as zero.", "Where the asymmetry is near 1, Vzz's sign and axis say little."]}, "run_times": {"this_property": ["r²SCAN+rVV10 single point with electric field gradients (12 atoms, 96 k-points): 30 s on 16 vCPUs (Intel Xeon).", "r²SCAN+rVV10 single point (12 atoms, 96 k-points): 40 s on 16 vCPUs (Intel Xeon).", "Together these used 19 vCPU-minutes."]}}